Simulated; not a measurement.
{"formula": "Sr4Ca3MnO8", "space_group": "R-3m", "property": "lattice thermal conductivity", "of": {"temperature_K": 300}, "method": {"name": "the phonons' Boltzmann equation with three-phonon, four-phonon and isotope scattering but none by spins, and wave-like tunnelling between branches, on forces from r²SCAN+U", "program": "The DFT code, phono3py 4.13 and FourPhonon 1.3, with our own scripts for the force constants", "known_error": "In our tests near 300 K, some in PBEsol, crystals that were too anharmonic for this method or had imaginary modes came out at 0.3 to 4 times the measured value."}, "notes": ["Sr and Ca are ordered here on sites with like surroundings, over which a real sample may mix them at random. The conductivity is the ordered model's. Scattering by disorder is left out, so the disordered alloy's may be several times lower, above all where it mixes unlike masses.", "An element's sites are numbered in the order in which the structure lists them.", "Wavevectors q are in the reciprocal axes of the conventional cell.", "The remaining notes are on the crystal's structure and ground state.", "In our tests on oxides of divalent Mn or Ni, the gap in r²SCAN with a U was mostly too narrow, by up to 1.8 eV.", "r²SCAN+U can choose the wrong magnetic order, or give one to a crystal that really has none."], "caution": "Some of these results are doubtful; see the notes after them.", "values": {"conductivity_W_per_m_K": null}, "structure": {"cell": {"a": 6.975, "c": 17.125}, "sites": [["Sr", "3a", 0, 0, 0], ["Sr", "9e", 0.5, 0, 0], ["Ca", "9d", 0.5, 0, 0.5], ["Mn", "3b", 0, 0, 0.5], ["O", "6c", 0, 0, 0.2449], ["O", "18h", 0.1648, 0.8352, 0.5774]], "relaxed_in": "r²SCAN+U (U = 1.7 eV on Mn)", "starting_structure": "a calculated one from the Alexandria database"}, "ground_state": {"method": "r²SCAN+U", "program": "dft", "energy_above_hull_meV_per_atom": 62, "magnetic_order": "antiferromagnetic", "kind_of_order_is_decided_in_this_method": false}, "notes_on_the_results": {"notes": ["The conductivity isn't settled, since at 300 K the calculated widths of its phonons are on average 22.3% of their frequencies, counting none as over 100%, and we trust this perturbation theory only up to 8%. Without four-phonon scattering, whose calculated rates are unsure once they are so high, the mean width would be 11.0%. The fitted force constants give no imaginary phonon.", "The solution itself came to 0.94 W/(m K), as a mean over directions. That and the figures below may be far off, and count as no values. In our tests, crystals that were too anharmonic mostly came out at 0.4 to 0.9 times their measured conductivities, but CuI at 4 times. The force constants were fitted to the forces in 44 randomly displaced supercells, with Born charges found by perturbation theory with PBEsol+U, on the crystal as relaxed in that, with a U of 3.9 eV on Mn.", "By direction, the solution came to 0.99 W/(m K) in the plane of a and b, and 0.86 along c.", "The forces are those of the antiferromagnetic state that was calculated, at 0 K. Its spins then have less symmetry than the crystal, so the fit averages the force constants over their domains, and misses the harmonic forces by 0.9%. Heat that the spins carry is left out, and so is their scattering of phonons. That scattering would lower the lattice's part, above all where the spins are disordered. In our test at 300 K, MnF₂, MnO and MnTe, and NiO and Fe₂O₃ with a U, came out at 0.7 to 1.4 times their measured conductivities, but Cr₂O₃ at 3.4 times.", "The heat capacity is 2.41 MJ/(m³ K). In displacements as large as classical thermal motion's, the cubic forces are 15% of the harmonic ones. The strongest bonds set that figure, which says little of a loosely held atom. Over all the modes, most of which carry little heat, the phonons' widths are on average 22.3% of their frequencies, and would be 11.0% without four-phonon scattering. Four-phonon collisions make 31% of the scattering of those that carry the heat.", "Half of the heat is carried by phonons below 274 cm⁻¹, and nine tenths below 436, in a spectrum that reaches 507. Half is carried by free paths of over 0.59 nm, in modes that hold 13% of the heat capacity. Half is carried by phonons that are faster than 2.0 km/s, and half by those that live longer than 0.31 ps. These medians follow whichever modes still carry the heat, so more scattering can raise them.", "By frequency, in steps of 50 cm⁻¹ from zero, the shares of the heat are 2, 10, 12, 12, 7, 12, 10, 14, 14 and 7%. By branch, counted from the lowest at each wavevector, the first 6 carry 1, 1, 5, 2, 3 and 2%, and the other 42 together 85%.", "These are the 8 modes with the largest shares of the heat on this mesh of 441 wavevectors, each with its number of equivalent wavevectors, its frequency, speed and lifetime, and their joint share: branch 3 at q = (0, 2/7, 2/3), ×6, 71 cm⁻¹, 2.9 km/s, 3.1 ps, 1.8%; branch 5 at q = (0, 0, 1/3), ×2, 43 cm⁻¹, 6.5 km/s, 0.58 ps, 0.8%; branch 4 at q = (0, 3/7, 1), ×6, 96 cm⁻¹, 2.0 km/s, 2.5 ps, 0.7%; branch 3 at q = (2/7, 1/7, 0), ×12, 73 cm⁻¹, 3.1 km/s, 0.35 ps, 0.5%; branch 3 at q = (0, 1/7, 2/3), ×6, 56 cm⁻¹, 3.2 km/s, 0.61 ps, 0.5%; branch 43 at q = (2/7, 1/7, 0), ×12, 398 cm⁻¹, 3.0 km/s, 0.43 ps, 0.4%; branch 5 at q = (0, 1/7, 1/3), ×6, 62 cm⁻¹, 5.5 km/s, 0.14 ps, 0.4%; branch 43 at q = (1/7, 1/7, 1/3), ×12, 388 cm⁻¹, 2.7 km/s, 0.54 ps, 0.4%. The modes nearest Γ also stand for the longer waves that the mesh misses, so their shares, and those of the lowest frequencies, depend on the mesh. The four-phonon rates are sampled at random, so the lifetime and share of a mode that is scattered mostly that way can be far off.", "It would be 44% higher without four-phonon scattering, the same with one isotope of each element, and the same by relaxation times. Tunnelling between modes gives 61% of it, or 0.57 W/(m K), which is left out of the shares of the heat above. In grains of 100 nm, whose walls scatter every phonon, it is 0.94 W/(m K), or 100% as much. That includes 0.57 W/(m K) of tunnelling, which was calculated again with the walls' scattering added to the modes' widths. Of the heat in those grains, tunnelling aside, half is carried below 274 cm⁻¹ and nine tenths below 436, and the lowest three branches carry 7%. With tunnelling, the conductivity within such a grain is 0.99 W/(m K) along a, 0.99 along b and 0.85 along c. Tunnelling isn't calculated again for the mean values without four-phonon scattering and with one isotope of each element, but is held at 0.57 W/(m K).", "By the fitted force constants, the lowest optical mode at Γ is 25 cm⁻¹, moving the atoms mostly perpendicular to c, with 64% of its kinetic energy on Mn, 17% on Sr and 16% on O (16% on O2); and the lowest mode of the waves that double the cell, at q = (1/2, 0, 1/2), is 46 cm⁻¹, moving the atoms mostly perpendicular to c, with 73% of its kinetic energy on Mn and 16% on Sr (16% on Sr2). Under 40 cm⁻¹ the fit can be off by tens of cm⁻¹, and can hide a weak instability. A mode can be low because its atoms are heavy, so these shares needn't show which atom is held most loosely.", "At 300 K its phonons are strongly damped. Heat then also shifts their frequencies, which is left out, and can change the value by a third or more. This cell is nearly made up of copies of a smaller one, whose branches it folds together, so tunnelling's share isn't settled. In our test, on structures that a learned potential relaxed and with its forces, practically pure MgO, Si and AlN in cells of 16 to 64 atoms got 11 to 25% less conductivity than in their own cells, and up to 22% of it counted as tunnelling, against under 1%.", "A separate calculation of its harmonic spectrum, by frozen waves, found no imaginary mode at its own wavevectors.", "The remaining notes are on the crystal's structure and ground state.", "The magnetic order is undecided, since the lowest states are too close to rank with confidence.", "The gap depends on the order: in r²SCAN+U and on the same k-points, another state, with a net moment of 5.0 μB per formula unit, has a gap that is 0.13 eV narrower."]}, "run_times": {"this_property": ["Drawing of randomly displaced supercells: 3 s on 4 vCPUs (Intel Xeon).", "r²SCAN+U single point, 48 runs (spin-polarised): from 15 s (96 atoms, 2 k-points) to 2.2 min (160 atoms, 6 k-points) on 16 vCPUs, summing to 34 min.", "PBEsol+U single point (32 atoms, 24 k-points, spin-polarised): 41 s on 4 vCPUs (Intel Xeon).", "PBEsol+U single point (32 atoms, 90 k-points, spin-polarised): 20 s on 16 vCPUs (AMD EPYC).", "PBEsol+U relaxation (32 atoms, 24 k-points, spin-polarised, 6 steps): 15 s on 16 vCPUs (AMD EPYC).", "PBEsol+U single point with band energies, 3 runs (32 atoms, 90 k-points, spin-polarised): from 26 s (bands at 17 k-points) to 78 s (bands at 76 k-points) on 16 vCPUs (AMD EPYC), summing to 2.5 min.", "PBEsol+U DFPT permittivity and Born charges with their ground state (32 atoms, 24 k-points, further k-points of its own for the field's response, spin-polarised): 73 s on 16 vCPUs (AMD EPYC).", "phono3py and FourPhonon, phonon Boltzmann transport with three-phonon scattering and randomly sampled four-phonon processes, after a fit of force constants to given forces (16 atoms, 441 three-phonon q-points): 2.9 min on 16 vCPUs (Intel Xeon).", "Together these used 11 vCPU-hours."]}}